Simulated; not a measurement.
{"material": "amorphous SiO₂/largely crystalline HfO₂ with an oxide layer of 50% Dy and 50% Li", "family": "dipole layers between amorphous silica and largely crystalline hafnia", "design": {"dopant": "Li", "codopant": "Dy", "share": 50}, "added_cations_1e14_per_cm2": {"Dy": 3.63, "Li": 3.63}, "method": "Learned potentials made this structure. NEP89 quenched the two films, and PET-MAD relaxed them, and then, with every mass set to 25 u, melted the middle of the stack at 5000 K, held it at 3200 K for 4.5 ps, cooled it to 1400 K in 9 ps and then to 100 K, and relaxed it. r²SCAN in our DFT code at 500 eV (PAW, Γ point, dipole correction) then relaxed it for up to 12 steps, towards 0.12 eV/Å. Atoms tagged 0 stayed where the potentials put them, and those tagged 2 moved as one body. The undoped stacks' and crystalline oxides' values were calculated beforehand in our DFT code, with the same PAW files. A threshold shift is the vacuum step of a blank, which is the same stack with a layer of HfO₂, less this stack's. The learned potential is poor for open 4f shells, so it melted Y in place of Dy, and only the DFT relaxation tells the two apart. There Dy is trivalent, with its 4f electrons held in the core, so their levels are left out of the gap.", "check_against_measurements": "This method missed its check: for six elements, differences between mean shifts were 0.32 V off, where 0.25 was allowed and predicting no change gives 0.44. That supports a large change's direction, and not its size. The other quantities are unchecked. Measured with Dy alone, in other stacks: about −0.25 V from a 1 nm cap, of which an unknown share reached the interface (Van Elshocht et al., Journal of Vacuum Science and Technology B 27, 209, 2009). No measured shift was compared for Li.", "limits": "There is no silicon channel, gate metal or fixed charge, and the layer was put at the interface by hand. The potentials have no explicit long-range electrostatics. PET-MAD's energies favour large dipoles more than r²SCAN's do, so it probably exaggerates differences between layers. The slab's free faces can set its gap. The melt's height is fixed by an assumed volume for each oxide, which the added thickness mostly repeats.", "note": "This is one small glass. Its step scatters from glass to glass by 0.6 to 1.2 V, depending on the layer, so only the mean of many is a prediction. A state's shares are as our DFT code divides it among the atoms, and another division would give other shares.", "caution": "Some of these results are doubtful; see the notes after them.", "zero_of_the_shifts": "The blank only adds HfO₂ to HfO₂, which should shift nothing, yet its vacuum step lies 0.26 ± 0.05 V from that of the stack with no layer, for an unknown cause. So the zero of these shifts is unsure by about that much, and those from the blank were mostly more negative than the measured ones.", "threshold_shift_of_all_cells_V": {"mean": -0.614, "standard_error": 0.071, "cells": 128, "mean_from_the_stack_with_no_layer": -0.349}, "r2SCAN": {"vacuum_step_hafnia_less_silica_eV": -2.142, "slab_gap_eV": 3.186, "highest_filled_state_shares": {"O": 0.92, "Si": 0.02, "Hf": 0.02, "Dy": 0.04, "Li": 0.0}, "lowest_empty_state_shares": {"O": 0.46, "Si": 0.0, "Hf": 0.53, "Dy": 0.0, "Li": 0.0}, "threshold_shift_V": 0.465, "largest_force_left_eV_per_angstrom": 0.089, "dopants": {"Dy": {"effective_coordination_number": 4.89, "oxygen_bond_angstrom": 2.249, "share_of_its_oxygens_on_Si": 0.69, "share_of_its_oxygens_on_Hf": 0.38}, "Li": {"effective_coordination_number": 3.16, "oxygen_bond_angstrom": 1.899, "share_of_its_oxygens_on_Si": 0.69, "share_of_its_oxygens_on_Hf": 0.46}}, "Si_O_Si_bridges": 40, "oxygens_on_one_Si": 16, "O_O_bonds": 0}, "structure_from_the_learned_potentials": {"cell_angstrom": [10.5, 10.5, 28.0], "elements": "O O O O Si O O Si Si Si O O Si O O O O Si Si O O O O O Si Si O Si O O O O O Si Si Si O Si Si Si Si O O O O O O Si O O O O O O O O O O Si Si Si O O Si O O Si O O O Si O O O Hf O O Hf O O O Hf O O Hf O Hf Hf O O O O Hf Hf Hf O O O Hf Hf O O O O O O O Hf Hf Hf Hf O O Hf Hf O O O O Hf O O Hf Hf O Hf O Hf O O O Hf O O O O O O Hf O O O O O O O Dy Li O Dy Li Li O Li O Dy O O O Dy", "tags": "0100101111100111011011101001101010000000011100100110101000010000011011102121121212222122211211122112222222111111122211111211211212121212222212111111111111111111", "positions_angstrom": [[6.782, 2.084, 7.266], [7.533, 0.172, 14.689], [2.41, 1.189, 8.064], [6.141, 0.869, 5.027], [9.506, 2.509, 10.869], [6.708, 7.78, 6.295], [6.713, 7.4, 10.131], [0.736, 0.649, 12.018], [10.333, 5.212, 9.556], [7.785, 9.068, 14.626], [2.04, 4.82, 12.769], [4.824, 8.987, 5.148], [7.979, 6.825, 6.713], [5.108, 2.37, 11.86], [4.563, 6.079, 9.758], [0.948, 6.059, 10.259], [10.348, 5.186, 7.948], [2.447, 0.373, 9.472], [8.267, 7.351, 9.66], [9.706, 1.882, 7.669], [1.21, 0.576, 10.472], [6.486, 8.271, 15.268], [8.83, 5.836, 9.953], [5.014, 4.557, 7.464], [7.272, 1.679, 15.24], [10.426, 5.354, 6.333], [1.465, 5.712, 5.881], [2.053, 4.118, 14.179], [2.279, 9.314, 9.02], [2.702, 5.34, 8.159], [10.204, 3.65, 9.979], [10.083, 3.88, 5.777], [0.066, 2.145, 12.088], [9.359, 0.531, 8.503], [7.016, 2.098, 5.654], [4.957, 0.007, 5.755], [5.346, 5.989, 5.205], [6.513, 0.741, 8.124], [1.21, 9.049, 7.787], [5.143, 7.518, 5.815], [9.977, 2.309, 6.122], [4.645, 7.162, 12.082], [9.945, 10.223, 12.344], [8.09, 8.574, 13.086], [9.336, 6.486, 5.838], [7.905, 10.429, 8.142], [3.72, 0.866, 10.296], [2.366, 6.455, 7.032], [0.948, 1.643, 5.788], [5.795, 2.201, 14.734], [6.059, 1.377, 9.541], [7.331, 5.355, 6.902], [9.084, 8.394, 10.596], [8.602, 1.874, 5.314], [4.206, 3.453, 9.583], [1.222, 7.476, 7.577], [6.362, 3.542, 5.253], [3.753, 7.246, 6.678], [2.174, 0.802, 6.468], [5.602, 6.492, 10.968], [5.979, 4.816, 6.183], [10.334, 9.829, 8.062], [5.356, 10.391, 7.352], [4.13, 4.898, 8.78], [1.809, 9.721, 6.439], [6.37, 5.207, 11.541], [4.8, 2.098, 10.317], [3.577, 0.885, 5.647], [9.226, 1.151, 9.999], [7.464, 6.475, 17.157], [9.468, 8.67, 12.176], [8.545, 7.534, 8.033], [7.704, 5.615, 21.147], [8.807, 4.129, 18.246], [2.452, 6.734, 21.444], [2.436, 6.655, 19.239], [9.571, 5.748, 15.842], [9.454, 1.482, 21.445], [0.251, 7.855, 12.69], [7.702, 8.141, 20.955], [10.063, 2.076, 17.252], [4.202, 4.15, 22.543], [4.194, 2.894, 20.96], [5.952, 8.107, 22.906], [2.452, 1.485, 21.445], [10.258, 9.565, 18.378], [5.954, 6.732, 21.438], [4.201, 9.399, 22.541], [2.455, 5.3, 22.973], [3.962, 4.319, 17.581], [1.553, 0.288, 16.56], [0.699, 8.14, 20.957], [7.77, 2.398, 18.582], [4.361, 2.769, 18.81], [4.444, 3.547, 15.604], [5.955, 5.298, 22.967], [0.7, 2.891, 20.962], [7.643, 9.047, 17.756], [3.552, 10.472, 16.994], [5.953, 1.483, 21.443], [9.453, 2.855, 22.915], [2.45, 8.107, 22.913], [5.952, 0.047, 22.97], [2.453, 0.049, 22.971], [4.202, 0.368, 21.151], [7.702, 2.891, 20.959], [5.446, 4.897, 14.537], [10.141, 3.932, 16.47], [7.46, 5.509, 18.846], [0.755, 0.929, 18.238], [5.888, 7.894, 17.382], [2.424, 9.648, 18.729], [8.266, 2.796, 14.613], [0.702, 9.396, 22.542], [7.703, 9.395, 22.54], [9.453, 0.045, 22.972], [4.26, 6.992, 16.663], [4.301, 1.849, 16.998], [6.03, 6.896, 19.296], [9.35, 7.344, 16.817], [9.155, 1.018, 19.386], [7.703, 0.366, 21.153], [2.61, 5.826, 17.29], [8.522, 9.399, 19.334], [9.452, 8.104, 22.909], [1.185, 8.18, 18.873], [9.338, 7.229, 19.168], [7.704, 4.149, 22.54], [5.964, 1.545, 19.366], [9.451, 5.298, 22.969], [4.981, 9.506, 18.022], [0.703, 4.147, 22.546], [2.516, 1.771, 19.171], [5.951, 2.858, 22.911], [9.2, 8.723, 15.412], [0.703, 0.364, 21.152], [0.704, 5.613, 21.153], [2.451, 2.858, 22.917], [9.454, 6.732, 21.44], [4.194, 8.143, 20.957], [1.14, 4.532, 17.488], [4.201, 5.617, 21.152], [3.125, 2.86, 14.285], [0.998, 7.403, 17.029], [6.265, 3.949, 18.755], [7.282, 1.726, 16.853], [1.583, 9.255, 14.573], [7.669, 4.503, 10.464], [3.645, 9.607, 15.31], [6.547, 3.572, 12.997], [4.108, 9.448, 19.626], [3.634, 1.477, 13.055], [8.199, 3.096, 11.569], [9.798, 2.887, 13.62], [1.911, 0.348, 13.056], [2.08, 6.754, 11.934], [2.818, 5.07, 15.329], [0.618, 3.601, 14.723], [2.617, 7.572, 13.903], [4.614, 7.06, 14.379]]}, "structure_after_r2SCAN": {"cell_angstrom": [10.5, 10.5, 28.0], "elements": "O O O O Si O O Si Si Si O O Si O O O O Si Si O O O O O Si Si O Si O O O O O Si Si Si O Si Si Si Si O O O O O O Si O O O O O O O O O O Si Si Si O O Si O O Si O O O Si O O O Hf O O Hf O O O Hf O O Hf O Hf Hf O O O O Hf Hf Hf O O O Hf Hf O O O O O O O Hf Hf Hf Hf O O Hf Hf O O O O Hf O O Hf Hf O Hf O Hf O O O Hf O O O O O O Hf O O O O O O O Dy Li O Dy Li Li O Li O Dy O O O Dy", "tags": "0100101111100111011011101001101010000000011100100110101000010000011011102121121212222122211211122112222222111111122211111211211212121212222212111111111111111111", "positions_angstrom": [[6.782, 2.084, 7.266], [7.735, 0.003, 14.585], [2.41, 1.189, 8.064], [6.141, 0.869, 5.027], [9.604, 2.495, 10.836], [6.708, 7.78, 6.295], [6.763, 7.38, 10.126], [0.768, 0.582, 11.999], [10.369, 5.186, 9.549], [7.985, 8.899, 14.562], [2.259, 4.711, 12.65], [4.824, 8.987, 5.148], [7.979, 6.825, 6.713], [5.169, 2.362, 11.835], [4.56, 6.087, 9.757], [0.966, 6.047, 10.261], [10.348, 5.186, 7.948], [2.463, 0.357, 9.458], [8.314, 7.31, 9.648], [9.706, 1.882, 7.669], [1.208, 0.49, 10.445], [6.701, 8.104, 15.221], [8.853, 5.786, 9.943], [5.014, 4.557, 7.464], [7.481, 1.525, 15.105], [10.426, 5.354, 6.333], [1.465, 5.712, 5.881], [2.256, 3.987, 14.051], [2.323, 9.301, 8.989], [2.702, 5.34, 8.159], [10.331, 3.612, 9.942], [10.083, 3.88, 5.777], [0.161, 2.103, 12.05], [9.359, 0.531, 8.503], [7.016, 2.098, 5.654], [4.957, 0.007, 5.755], [5.346, 5.989, 5.205], [6.513, 0.741, 8.124], [1.21, 9.049, 7.787], [5.143, 7.518, 5.815], [9.977, 2.309, 6.122], [4.731, 7.148, 12.07], [9.946, 10.197, 12.309], [8.26, 8.376, 13.034], [9.336, 6.486, 5.838], [7.905, 10.429, 8.142], [3.699, 0.892, 10.322], [2.366, 6.455, 7.032], [0.948, 1.643, 5.788], [5.996, 2.05, 14.628], [6.048, 1.372, 9.533], [7.331, 5.355, 6.902], [9.184, 8.341, 10.545], [8.602, 1.874, 5.314], [4.198, 3.456, 9.582], [1.222, 7.476, 7.577], [6.362, 3.542, 5.253], [3.753, 7.246, 6.678], [2.174, 0.802, 6.468], [5.653, 6.463, 10.936], [5.979, 4.816, 6.183], [10.334, 9.829, 8.062], [5.356, 10.391, 7.352], [4.13, 4.898, 8.78], [1.809, 9.721, 6.439], [6.389, 5.147, 11.471], [4.805, 2.107, 10.304], [3.577, 0.885, 5.647], [9.245, 1.144, 9.999], [7.735, 6.282, 17.069], [9.6, 8.617, 12.105], [8.545, 7.534, 8.033], [7.993, 5.419, 21.01], [9.058, 3.91, 18.112], [2.741, 6.538, 21.307], [2.699, 6.456, 19.126], [9.799, 5.542, 15.723], [9.743, 1.286, 21.308], [0.457, 7.903, 12.591], [7.991, 7.945, 20.818], [10.334, 1.849, 17.087], [4.491, 3.954, 22.407], [4.483, 2.697, 20.824], [6.242, 7.91, 22.77], [2.741, 1.289, 21.308], [10.54, 9.373, 18.238], [6.243, 6.536, 21.302], [4.491, 9.203, 22.405], [2.744, 5.104, 22.837], [4.182, 4.086, 17.473], [1.811, 0.076, 16.406], [0.988, 7.944, 20.821], [8.032, 2.173, 18.442], [4.626, 2.52, 18.658], [4.629, 3.36, 15.49], [6.245, 5.102, 22.83], [0.99, 2.695, 20.826], [7.88, 8.86, 17.706], [3.806, 10.214, 16.79], [6.242, 1.287, 21.307], [9.742, 2.659, 22.778], [2.739, 7.911, 22.776], [6.242, -0.149, 22.833], [2.743, -0.147, 22.834], [4.491, 0.172, 21.015], [7.991, 2.694, 20.823], [5.6, 4.773, 14.499], [10.38, 3.725, 16.36], [7.706, 5.272, 18.726], [1.027, 0.722, 18.09], [6.138, 7.676, 17.28], [2.694, 9.437, 18.551], [8.453, 2.666, 14.512], [0.991, 9.2, 22.406], [7.992, 9.199, 22.404], [9.742, -0.151, 22.835], [4.484, 6.788, 16.617], [4.531, 1.613, 16.858], [6.296, 6.677, 19.185], [9.615, 7.13, 16.7], [9.452, 0.834, 19.253], [7.992, 0.17, 21.016], [2.843, 5.605, 17.198], [8.822, 9.205, 19.226], [9.741, 7.908, 22.773], [1.451, 7.976, 18.738], [9.649, 7.045, 19.042], [7.993, 3.953, 22.403], [6.25, 1.317, 19.236], [9.741, 5.102, 22.832], [5.232, 9.308, 17.86], [0.992, 3.951, 22.41], [2.783, 1.553, 19.067], [6.241, 2.662, 22.775], [9.413, 8.551, 15.335], [0.992, 0.168, 21.015], [0.994, 5.417, 21.017], [2.74, 2.661, 22.78], [9.744, 6.536, 21.304], [4.483, 7.947, 20.821], [1.365, 4.314, 17.397], [4.491, 5.421, 21.016], [3.304, 2.713, 14.157], [1.248, 7.189, 16.911], [6.514, 3.721, 18.614], [7.519, 1.53, 16.723], [1.653, 9.074, 14.461], [7.669, 4.443, 10.369], [3.851, 9.285, 15.134], [6.66, 3.522, 12.934], [4.365, 9.272, 19.479], [3.697, 1.359, 12.869], [8.329, 3.14, 11.542], [9.904, 2.998, 13.476], [1.956, 0.226, 13.007], [2.248, 6.67, 11.85], [3.004, 4.906, 15.235], [0.819, 3.475, 14.588], [2.657, 7.339, 13.886], [4.684, 6.98, 14.342]]}, "notes_on_the_results": {"known_limit": "Where our DFT code holds a lanthanide's 4f shell in the core, it uses pslibrary's PAW files with an added f projector. That projector was set by agreement with VASP, so a repeat in VASP isn't wholly independent. "}, "run_times": ["melt and quench of 2 cells with the learned potential PET-MAD, 64 runs (160 atoms): 2,082 to 7,195 s each on 4 vCPUs (AMD EPYC, Intel Xeon).", "r²SCAN relaxation in our DFT code, 128 runs (160 atoms): 103 to 866 s each on 16 vCPUs (AMD EPYC, Intel Xeon).", "HSE06 single point in our DFT code, 4 runs (160 atoms): 633 to 886 s each on 16 vCPUs (AMD EPYC, Intel Xeon)."]}